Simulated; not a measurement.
{"formula": "VFeIrAl", "space_group": "F-43m", "property": "orbital make-up of the electronic states", "method": {"name": "r²SCAN, with Löwdin's projections of the states", "program": "our DFT code", "known_error": "In our tests on 61 crystals, our DFT code and VASP agreed within 0.05 eV on a centre and 1 point on a share nine times in ten, but another choice of orbitals often changes a share by 10 to 60% of itself, and typically moves a centre by 0.1 eV, or by 0.3 for an early metal's d and 0.7 for a metal's p."}, "notes": ["Our DFT code projects the states on free atoms' orbitals, made orthogonal by Löwdin's method, and our own script averages over energy, so counts and shares are approximate.", "A shell's centre is the mean energy of the middle 80% of its filled states, over all its element's atoms, and its marks are the means around their 10% and 90% points. Its count includes its share of the bonds, so a formally empty shell has one too.", "Energies are from the Fermi level, and states are counted down to −12 eV, or −17 for V 3d and Al 3p. A shell may have gaps between its marks, so its centre is a mean and needn't be a level. Weight in a distant band can pull a mark far out, and the centre too.", "Densities of states are of both spins, and are converged to about 5%, except beside narrow peaks and in dips. Those at the Fermi level are averaged over about 0.1 eV, so beside a steep edge they take in its tail.", "The rest of the states lies in shells that aren't named, such as most elements' outer s, or in no orbital, as between the atoms. Most metals' empty p shells aren't projected on, so their neighbours' counts and shares take in part of that weight.", "These states are calculated without spin–orbit coupling, which would split Ir 5d.", "The remaining notes are on the crystal's structure and ground state.", "r²SCAN puts the magnetic metals Cr, Fe and Co too low in energy beside many of their compounds, so one that has been made can seem unstable, most of all where that element is among its competing phases.", "r²SCAN can give a metal moments that are too large, or that the real one lacks, and can choose the wrong order."], "caution": "The crystal's structure or ground state is in some doubt; see the notes after the results.", "structure": {"cell": {"a": 5.926}, "sites": [["V", "4a", 0, 0, 0], ["Fe", "4c", 0.25, 0.25, 0.25], ["Ir", "4d", 0.75, 0.75, 0.75], ["Al", "4b", 0.5, 0.5, 0.5]], "relaxed_in": "r²SCAN", "starting_structure": "a calculated one from the Open Quantum Materials Database"}, "values": {"filled_shells": {"V 3d": {"electrons_per_atom": 3.8, "centre_eV": -2.65, "lower_mark_eV": -5.4, "upper_mark_eV": -0.7}, "Fe 3d": {"electrons_per_atom": 6.9, "centre_eV": -2.17, "lower_mark_eV": -4.4, "upper_mark_eV": -0.6}, "Ir 5d": {"electrons_per_atom": 8.0, "centre_eV": -3.96, "lower_mark_eV": -5.7, "upper_mark_eV": -1.7}, "Al 3p": {"electrons_per_atom": 2.6, "centre_eV": -4.12, "lower_mark_eV": -6.9, "upper_mark_eV": -1.3}}, "states_at_the_fermi_level_per_eV_per_atom": 0.38, "mean_states_per_eV_per_atom_in_ranges_from_the_fermi_level": {"−1.5 to 0 eV": 0.75, "−0.3 to 0 eV": 0.49, "0 to 0.3 eV": 0.44, "0 to 1.5 eV": 1.01}, "shares_at_the_fermi_level_percent": {"V 3d": 40, "Fe 3d": 30, "Ir 5d": 16, "Al 3p": 8, "the rest": 6}, "states_at_the_fermi_level_per_eV_per_atom_of_its_element": {"V 3d": 0.61, "Fe 3d": 0.46, "Ir 5d": 0.25, "Al 3p": 0.13}}, "ground_state": {"method": "r²SCAN", "program": "our DFT code", "energy_above_hull_meV_per_atom": 36, "magnetic_order": "antiferromagnetic"}, "notes_on_the_results": {"notes": ["Within 1.5 eV of the Fermi level the density of states, per eV and atom and averaged over about 0.1 eV, is highest (1.69) at +1.30 eV. Within 1.5 eV of the Fermi level it is lowest (0.37) at +0.05 eV.", "The remaining notes are on the crystal's structure and ground state.", "In its magnetic order, a distortion strains the crystal by up to 1.1%, which is averaged out in the structure that is given."]}, "run_times": {"this_property": ["Our DFT code, r²SCAN single point with density of states (8 atoms, 486 k-points, 2,816-point k-mesh for the density of states, spin-polarised): 49 s on 16 vCPUs (AMD EPYC)."]}}